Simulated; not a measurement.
{"formula": "KSi2O4(OH)", "space_group": "C2/m", "property": "band gap", "method": {"name": "HSE06, without phonons or spin–orbit coupling, but for the values that name the coupling", "program": "dft"}, "notes": ["HSE06's band edges were sought on its k-mesh, at points where the ground state's bands lie at or near their edges, and where its own levels pointed to a narrower gap. So a place that symmetry doesn't fix is usually taken from those bands, and is only rough.", "Coordinates of k are in the reciprocal axes of the conventional cell."], "structure": {"cell": {"a": 14.503, "b": 8.386, "c": 9.708, "beta": 123.23}, "sites": [["K", "2a", 0, 0, 0], ["K", "2c", 0, 0, 0.5], ["K", "4i", 0.3141, 0, 0.4779], ["H", "8j", 0.0856, 0.2323, 0.3026], ["Si", "8j", 0.0938, 0.3142, 0.7904], ["Si", "8j", 0.1947, 0.3152, 0.1739], ["O", "4i", 0.3179, 0, 0.7865], ["O", "4i", 0.3854, 0, 0.2354], ["O", "8j", 0.03, 0.2581, 0.3423], ["O", "8j", 0.1216, 0.2869, 0.9746], ["O", "8j", 0.1576, 0.1969, 0.2608], ["O", "8j", 0.1752, 0.2073, 0.7617]], "relaxed_in": "r²SCAN", "starting_structure": "a calculated one from the Materials Project"}, "values": {"band_gap_eV": 6.63, "gap_type": "indirect", "valence_top_at": "near k = (0.83, 0.36, −0.25)", "conduction_bottom_at": "Γ", "least_direct_gap_eV": 6.72, "least_direct_gap_at": "Γ", "band_gap_with_spin_orbit_eV": 6.63}, "ground_state": {"method": "r²SCAN", "program": "dft", "energy_above_hull_meV_per_atom": 0, "band_gap_eV": 5.5, "magnetic_order": "none"}, "notes_on_the_results": {"notes": ["Spin–orbit coupling doesn't change the gap in r²SCAN on this structure, and so is taken not to change HSE06's."], "on_the_method": {"known_error": "In our tests on 19 crystals other than halides to which it gave over 6 eV, HSE06 missed the measured gap, mostly an edge of absorption, by 0.65 eV on average, and was usually too narrow."}}, "run_times": {"this_property": ["HSE06 single point with band energies (36 atoms, 16 k-points, bands at 4 k-points): 38 s on 16 vCPUs (AMD EPYC).", "r²SCAN+SOC single point with band energies (36 atoms, 24 k-points, with a search for the band edges over many further k-points): 31 s on 16 vCPUs (AMD EPYC).", "Together these used 18 vCPU-minutes.", "Of these, the runs added for a study of the band edges with spin–orbit coupling (methods run: r²SCAN+SOC) used 8.3 vCPU-minutes.", "A calculation may also rest on runs that weren't added for it."]}}